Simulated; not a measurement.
{"subject": "Zn₂SnO₄ with Ge on 3.12% of the Zn sites (7.7×10²⁰ cm⁻³)", "series": ["Dopants on 3.12% of the Zn sites of Zn₂SnO₄ (7.7×10²⁰ cm⁻³)", "Ge on Zn in Zn₂SnO₄"], "host": {"name": "Zn₂SnO₄", "space_group": "P4_122", "conventional_vectors_ang": {"a": [6.133, 0.0, 0.0], "b": [0.0, 6.133, 0.0], "c": [0.0, 0.0, 8.615]}, "about": "Its lattice was relaxed beforehand in our DFT code, with r²SCAN. It's an inverse spinel with its octahedral Zn and Sn ordered.", "conduction_edge_at": "Γ", "valence_edge_at": "0.56 of the way from Γ to Z"}, "cell": {"about": "One neutral dopant in a periodic cell with the undoped lattice, so the dopants form an ordered array, all of them substitutional, with no pairs, clusters or compensating defects. It doesn't show whether so much can be dissolved, or how much of it would be active in a real sample. In particular, one neutral dopant can't form a negative DX centre by taking another's electron.", "formula": "Zn31Sn16O64Ge", "nearest_dopants_apart_ang": 12.2, "vectors_ang": [[6.133, 6.133, 8.615], [6.133, -6.133, -8.615], [-6.133, 6.133, -8.615]]}, "structure": {"method": "r²SCAN in VASP 6.6.1 (our patched build), on a k-mesh of 3×3×3, through Γ, with our own optimiser. PBEsol first relaxed 12 starts with no symmetry in a cell of 56 atoms: the dopant on each of the 2 distinct sites, and on the best one or two, with its neighbours moved out or in, with a bond broken in either of two ways, and shaken. r²SCAN then relaxed the lowest few there, each with the symmetry that it nearly had, and the best once more with no symmetry and a bond stretched. That search was repeated in a cell of 28 atoms, where free electrons cost more, and its best form, if new, was tried too. The lowest, and up to five others that might be lower at this concentration, were then relaxed in this cell. A form with less symmetry is taken only if it's lower by about 0.03 eV. In r²SCAN, a dopant whose valence differs from the replaced atom's began with a moment, and unless one is given lost it, or was lower without it. A hybrid's own relaxation, which wasn't run, might trap a carrier that this leaves free.", "known_error": "The search can miss a lower form for a dopant with two or more spare electrons. ", "site": "Zn 4a, beside 6 O", "point_group": "2", "keeps_the_site's_symmetry": true, "dopant's_move_ang": 0.06, "bonds_ang": ["O 1.905", "O 1.905", "O 1.938", "O 1.938", "O 2.008", "O 2.008"], "the_replaced_atom's_bonds_ang": ["O 2.049", "O 2.049", "O 2.109", "O 2.109", "O 2.211", "O 2.211"], "atoms_near_the_dopant_ang": ["Ge 0.000 0.000 0.000", "O 1.415 -1.276 -0.013", "O -1.415 -1.276 0.013", "O 0.024 0.120 -1.934", "O -0.024 0.120 1.934", "O 1.434 1.405 -0.060", "O -1.434 1.405 0.060", "Zn 1.415 -1.446 -2.202", "Zn -1.415 -1.446 2.202", "Sn 1.444 1.647 -2.181", "Sn -1.444 1.647 2.181", "Sn 3.093 -0.013 -0.003", "Sn -3.093 -0.013 0.003", "O 2.897 0.125 -2.065", "O -2.897 0.125 2.065", "Zn -1.538 -3.021 -1.107", "Zn 1.538 -3.021 1.107", "Zn 1.596 0.118 3.240", "Zn -1.596 0.118 -3.240", "Zn 1.551 3.171 1.103", "Zn -1.551 3.171 -1.103", "O -0.076 -2.978 2.212", "O 0.076 -2.978 -2.212", "O 3.204 0.136 2.058", "O -3.204 0.136 -2.058", "O 0.061 3.125 -2.217", "O -0.061 3.125 2.217"], "other_forms": [{"energy_over_it_eV": 0.11, "site": "Zn 4c, beside 4 O", "point_group": "2", "keeps_the_site's_symmetry": true, "dopant's_move_ang": 0.02, "bonds_ang": ["O 2.010", "O 2.010", "O 2.165", "O 2.165"]}, {"energy_over_it_eV": 0.28, "site": "Zn 4a, beside 6 O", "point_group": "2", "keeps_the_site's_symmetry": true, "dopant's_move_ang": 0.09, "bonds_ang": ["O 1.980", "O 1.980", "O 2.194", "O 2.194", "O 2.455", "O 2.455"]}], "notes": ["Another site or form lies close, and the other methods might prefer it."]}, "lattice_strain": {"method": "r²SCAN in VASP 6.6.1 (our patched build): the doped cell's stress, less the undoped cell's and corrected for the plane waves' cutoff and the forces left on its atoms, over the host's stiffness. This is the strain that would free the cell, to first order, averaged over the dopant's orientations. It includes the free carriers' own effect. The bands below are at the undoped lattice, and the gap's further change is the undoped host's under this strain, in r²SCAN.", "known_error": "Against measured lattices, for 17 dopants in Si, Ge, diamond, GaAs, GaSb and two oxides, the median error in the strain over the dopants' density was 0.25 Å³, or 9%, with every sign right, which passed our check. In those oxides, Nb's in SrTiO₃ was 1% too large, and Sn's in In₂O₃ 37% too small. It has no layered host.", "mean_linear_strain_percent": 0.212, "by_axis_percent": {"across c": 0.169, "along c": 0.296}, "linear_strain_over_the_dopants'_density_ang3": 2.74, "gap's_further_change_eV": -0.029}, "bands": {"method": "Each method is a self-consistent run in VASP 6.6.1 (our patched build) on the structure above, with a Gaussian smearing of 0.08 eV and no spin–orbit coupling. Our own script unfolds its orbitals by projecting them on the host's Bloch states. A doped cell's band edge is where most of the weight of the host's edge state has gone, so the dopant's own states may lie in the gap beyond it. Where the dopant splits degenerate states, an edge or valley is the mean of those that fold onto one k-point of the cell. Changes are from the same cell with no dopant, and an edge's own shift is against the mean potential at the cores of the host's atoms beyond the dopant's neighbours. A share on an atom is that of the weight within all the atoms' spheres. Carriers count as free where over half of their orbital (or 35%, if that gives a whole number of them) lies on the host's few states nearest the edge, or nearly all on its nearest dozen, and the edge itself holds some. Two filled orbitals that share one such state evenly count as one. The plane waves reach 430 eV, with the PAW files Ge_d_GW, O_GW, Sn_d and Zn_GW. The undoped host's Fermi surface for that many carriers comes from fine k-meshes of its primitive cell, in the same method, at 0 K, and gives the rigid bands' values. The unfolded band's shift and slope at one pair of k-points then give the values with the dopant, and those with the same carriers in a uniform background in its place. Those points lie away from the array's Bragg planes, on HSE06's surface for the nearest of 0.5, 1, 2 or 3 carriers in the cell. An ordered array also slows an orbital just by mixing in the host's states that it folds nearby, as a random alloy wouldn't. So the slope is divided by that which the same mixture of up to 14 of the nearest would have in the rigid bands. The Fermi level and the edges keep the array's repulsion between those states, except among nearly level ones, whose mean is taken. The optical mass is ne²/ε₀ωp², with ωp unscreened, so a measured plasma edge lies lower by about √ε∞. It has no enhancement by phonons. None of these functionals has the carriers' dynamical screening, which narrows a real doped crystal's gap, and only the hybrid has part of their exchange. The absorption edge is the lowest vertical transition that the carriers don't block, whether or not it's allowed, with no excitons or band tails. The band that holds no carriers is taken to shift as its edge does. The array folds host states near the conduction edge onto each other, and the dopant's self-consistent potential mixes them. The scattering potential is the root-mean-square matrix element between those that first become nearly level, about 1.11 eV from the edge and 0.63 Å⁻¹ apart, times the cell's volume. Where a second band is nearly level at the same wavevector, the mean includes the element with it too, which may be zero by symmetry. In the Born approximation the rate of scattering between them goes as its square. It isn't a mobility, and says nothing of scattering between other states. It's left out where the dopant mixes them strongly with further levels.", "known_error": "The masses missed our check against measured plasma energies: for 10 pairs of host and dopant, HSE06's median error was 32%, and the meta-GGAs' 19 to 34%. In HSE06, Mo in In₂O₃ got no mass, and counts as a miss. P in Ge was within 1%, Sn in In₂O₃ about 10% too light, C in GaAs 45% too heavy, and Nb in SrTiO₃ 65% too light. Two labs' masses for Al in ZnO themselves differ by a factor of 1.8. The rise of the absorption edge, or of the Fermi level over the valence edge, missed our check: for 10 donors in oxides and GaN, HSE06's was always above the measured one, by a median of 0.24 eV, or 82%, and the meta-GGAs' by 0.23 to 0.29 eV. It had the right order in 39 of the 41 pairs of one lab's samples that differ by over 0.05 eV. The gap's narrowing by carriers missed our check: for Si in β-Ga₂O₃ and Zn in GaAs, HSE06 gave only about 12% of that inferred from measurements, and the meta-GGAs about 5%. In our tests on F in ZnO and Al in Si, a cutoff of 620 eV with finer grids moved the meta-GGAs' change of gap, Fermi level and mass by at most 1%. For Al in 54 atoms of Si, a finer k-mesh moved HSE06's by 3%, 1% and under 1%. The array's shape matters. For 147 dopants in two shapes of cell, scaled to one concentration, r²SCAN's change of gap differed by a median of 0.012 eV (28% of it), and for one in ten by over 0.04 eV, or more than its own size. Between two shapes of cell, for 120 donors and acceptors in r²SCAN, the dopant's effect on the Fermi level differed by a median of 0.006 eV (2% of its depth), and for one in ten by over 0.04 eV (9%). Its effect on the mass differed by under 4% of the mass for nine in ten. ", "r²SCAN, a meta-GGA": {"k_mesh": "3×3×3, through Γ", "spin": "It was run without spin.", "outcome": "Each dopant gives 2 free electrons to the host's conduction band, or 1.5×10²¹ cm⁻³.", "undoped_gap_eV": 2.006, "gap_change_eV": -0.136, "conduction_edge": {"shift_eV": -0.165, "weight_kept_percent": 97, "on_the_dopant_percent": 2.4}, "valence_edge": {"shift_eV": -0.029, "weight_kept_percent": 90, "on_the_dopant_percent": 0.0}, "free_electrons": {"with_the_dopant": {"fermi_level_above_the_conduction_edge_eV": 1.384, "fermi_level_above_the_valence_edge_eV": 3.254, "absorption_edge's_rise_eV": 1.241, "optical_mass_in_electron_masses": 0.462, "unscreened_plasma_energy_eV": 2.14}, "undoped_in_a_uniform_background": {"gap_change_eV": -0.021, "fermi_level_above_the_conduction_edge_eV": 1.388, "absorption_edge's_rise_eV": 1.36, "optical_mass_in_electron_masses": 0.465, "unscreened_plasma_energy_eV": 2.14}, "undoped_with_rigid_bands": {"fermi_level_above_the_conduction_edge_eV": 1.38, "absorption_edge's_rise_eV": 1.374, "optical_mass_in_electron_masses": 0.467, "optical_mass_by_axis": {"across c": 0.473, "along c": 0.455}, "unscreened_plasma_energy_eV": 2.13, "states_at_the_fermi_level_per_eV_cm3": 2.2e+21}, "rigid_bands'_change_with_spin_orbit_coupling": {"fermi_level's_depth_eV": 0.0, "optical_mass_percent": 0}}, "band_at_the_fermi_surface": {"slope_over_the_undoped_band's": 1.01, "with_only_the_seven_nearest_put_down_to_the_array": 1.01, "with_the_array's_own_slowing": 0.97, "weight_kept_percent": 94, "on_the_dopant_percent": 2.2, "mostly_in_its_shell": "s", "on_the_replaced_atom_when_undoped_percent": 0.5}, "scattering_potential_for_electrons_eV_ang3": 120.0, "notes": ["The dopant's effect on the Fermi level's depth is uncertain, as another method's note shows."]}, "TASK, a meta-GGA made for band gaps": {"k_mesh": "3×3×3, through Γ", "spin": "It was run without spin.", "outcome": "Each dopant gives 2 free electrons to the host's conduction band, or 1.5×10²¹ cm⁻³.", "undoped_gap_eV": 2.894, "gap_change_eV": -0.181, "conduction_edge": {"shift_eV": -0.21, "weight_kept_percent": 96, "on_the_dopant_percent": 2.7}, "valence_edge": {"shift_eV": -0.029, "weight_kept_percent": 89, "on_the_dopant_percent": 0.0, "split_between": [{"shift_eV": -0.48, "weight_percent": 7}, {"shift_eV": 0.001, "weight_percent": 80}]}, "free_electrons": {"with_the_dopant": {"fermi_level_above_the_conduction_edge_eV": 1.296, "fermi_level_above_the_valence_edge_eV": 4.009, "absorption_edge's_rise_eV": 1.107, "optical_mass_in_electron_masses": 0.473, "unscreened_plasma_energy_eV": 2.12}, "undoped_in_a_uniform_background": {"gap_change_eV": -0.054, "fermi_level_above_the_conduction_edge_eV": 1.3, "absorption_edge's_rise_eV": 1.238, "optical_mass_in_electron_masses": 0.478, "unscreened_plasma_energy_eV": 2.11}, "undoped_with_rigid_bands": {"fermi_level_above_the_conduction_edge_eV": 1.286, "absorption_edge's_rise_eV": 1.278, "optical_mass_in_electron_masses": 0.483, "optical_mass_by_axis": {"across c": 0.489, "along c": 0.472}, "unscreened_plasma_energy_eV": 2.1, "states_at_the_fermi_level_per_eV_cm3": 2.3e+21}}, "band_at_the_fermi_surface": {"slope_over_the_undoped_band's": 1.02, "with_only_the_seven_nearest_put_down_to_the_array": 1.02, "with_the_array's_own_slowing": 0.96, "weight_kept_percent": 93, "on_the_dopant_percent": 2.3, "mostly_in_its_shell": "s", "on_the_replaced_atom_when_undoped_percent": 0.5}, "scattering_potential_for_electrons_eV_ang3": 140.0, "notes": ["The dopant's effect on the Fermi level's depth is uncertain. Against the uniform background it's -0.00 eV by the sampled k-points, but -0.04 eV by the two cells' own k-meshes, of a depth of 1.30 eV."]}, "LAK, a meta-GGA made for gaps and bonding": {"k_mesh": "3×3×3, through Γ", "spin": "It was run without spin.", "outcome": "Each dopant gives 2 free electrons to the host's conduction band, or 1.5×10²¹ cm⁻³.", "undoped_gap_eV": 2.267, "gap_change_eV": -0.133, "conduction_edge": {"shift_eV": -0.16, "weight_kept_percent": 97, "on_the_dopant_percent": 2.5}, "valence_edge": {"shift_eV": -0.027, "weight_kept_percent": 90, "on_the_dopant_percent": 0.0}, "free_electrons": {"with_the_dopant": {"fermi_level_above_the_conduction_edge_eV": 1.362, "fermi_level_above_the_valence_edge_eV": 3.496, "absorption_edge's_rise_eV": 1.222, "optical_mass_in_electron_masses": 0.459, "unscreened_plasma_energy_eV": 2.15}, "undoped_in_a_uniform_background": {"gap_change_eV": -0.008, "fermi_level_above_the_conduction_edge_eV": 1.366, "absorption_edge's_rise_eV": 1.351, "optical_mass_in_electron_masses": 0.462, "unscreened_plasma_energy_eV": 2.15}, "undoped_with_rigid_bands": {"fermi_level_above_the_conduction_edge_eV": 1.361, "absorption_edge's_rise_eV": 1.355, "optical_mass_in_electron_masses": 0.463, "optical_mass_by_axis": {"across c": 0.469, "along c": 0.45}, "unscreened_plasma_energy_eV": 2.14, "states_at_the_fermi_level_per_eV_cm3": 2.2e+21}}, "band_at_the_fermi_surface": {"slope_over_the_undoped_band's": 1.01, "with_only_the_seven_nearest_put_down_to_the_array": 1.01, "with_the_array's_own_slowing": 0.96, "weight_kept_percent": 94, "on_the_dopant_percent": 2.2, "mostly_in_its_shell": "s", "on_the_replaced_atom_when_undoped_percent": 0.6}, "scattering_potential_for_electrons_eV_ang3": 120.0, "notes": ["The dopant's effect on the Fermi level's depth is uncertain, as another method's note shows."]}, "no_result": {"HSE06": "It wasn't run in this cell."}, "agreement": "The methods agree on the number of free carriers. At the undoped lattice the gap narrows in r²SCAN, TASK and LAK. Against the rigid bands', the optical mass changes by no more than 8% in r²SCAN, TASK and LAK."}, "run_times": ["PBEsol relaxation of a doped cell in VASP, 24 runs (28 to 56 atoms): 44 to 663 s each on 8 vCPUs (AMD EPYC, Intel Xeon).", "r²SCAN relaxation of a doped cell in VASP, 9 runs (28 to 112 atoms): 593 to 7,415 s each on 32 vCPUs (AMD EPYC, Intel Xeon).", "r²SCAN relaxation of a doped cell in VASP, 5 runs (28 atoms): 661 to 3,306 s each on 16 vCPUs (AMD EPYC, Intel Xeon).", "r²SCAN bands of the doped cell in VASP (112 atoms): 2,689 s on 32 vCPUs (Intel Xeon).", "r²SCAN bands of the undoped cell in VASP (112 atoms): 1,639 s on 32 vCPUs (AMD EPYC).", "r²SCAN bands of the undoped cell with carriers in a uniform background in VASP (112 atoms): 2,150 s on 32 vCPUs (AMD EPYC).", "TASK bands of the doped cell in VASP (112 atoms): 2,206 s on 32 vCPUs (AMD EPYC).", "TASK bands of the undoped cell in VASP (112 atoms): 3,736 s on 32 vCPUs (Intel Xeon).", "TASK bands of the undoped cell with carriers in a uniform background in VASP (112 atoms): 1,448 s on 32 vCPUs (AMD EPYC).", "LAK bands of the doped cell in VASP (112 atoms): 2,057 s on 32 vCPUs (Intel Xeon).", "LAK bands of the undoped cell in VASP (112 atoms): 1,867 s on 32 vCPUs (AMD EPYC).", "LAK bands of the undoped cell with carriers in a uniform background in VASP (112 atoms): 1,329 s on 32 vCPUs (Intel Xeon).", "r²SCAN stress of the doped cell in VASP (112 atoms): 2,794 s on 32 vCPUs (AMD EPYC).", "r²SCAN stress of the undoped cell in VASP (112 atoms): 1,840 s on 32 vCPUs (Intel Xeon)."]}